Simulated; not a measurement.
{"formula": "Na4Sc3RuO8", "space_group": "R-3m", "property": "magnetic ordering temperature, exchange couplings and magnons", "method": {"name": "r²SCAN fit to collinear orders' energies, with a classical Monte Carlo", "program": "The DFT code and UppASD 6.0.2", "known_error": "On insulators in our tests, it came within a quarter of the measured ordering temperature for 8 of 17, and was mostly too high."}, "notes": ["These values belong to the calculated collinear order, which may well not be the real one, and another order would have others.", "The couplings are from the energies of collinear orders, with the relaxed crystal held. 6 runs were made, in cells of up to 32 atoms. The k-meshes have 50 to 64 points.", "They are fitted to E = −Σ J e·e over pairs of unit vectors, so a positive J favours parallel spins. There are 3 couplings, out to 9.0 Å, which take in those of longer bonds. They have as many terms as there are energies, so nothing tests the fit.", "The model leaves out anisotropy, which can hold a collinear order against a small gain.", "The Curie–Weiss temperature is much rougher than an ordering temperature, and can have the wrong sign where couplings compete.", "A coupling's neighbours are the number of such pairs that an atom of its first site has, on average.", "With the same couplings, quantum spins S would have mean-field and Curie–Weiss temperatures (S + 1)/S times as large as these classical ones.", "The remaining notes are on the crystal's structure and ground state.", "r²SCAN can choose the wrong magnetic order, or give one to a crystal that really has none."], "caution": "Some of these results are doubtful; see the notes after them.", "structure": {"cell": {"a": 6.239, "c": 16.195}, "sites": [["Na", "3a", 0, 0, 0], ["Na", "9e", 0.5, 0, 0], ["Sc", "9d", 0.5, 0, 0.5], ["Ru", "3b", 0, 0, 0.5], ["O", "6c", 0, 0, 0.2345], ["O", "18h", 0.1664, 0.8336, 0.5698]], "relaxed_in": "r²SCAN", "starting_structure": "a calculated one from the Alexandria database"}, "values": {"neel_temperature_K": null, "mean_field_temperature_K": null, "curie_weiss_temperature_K": -6.0, "model_keeps_the_order": false, "magnon_bandwidth_meV": null, "mean_spins_with_what_they_induce_μB": {"Ru": 1.0}, "chief_couplings": [{"pair": "Ru–Ru", "distance_Å": 6.24, "neighbours": 6, "spins": "67% opposed", "J_meV": -0.22}, {"pair": "Ru–Ru", "distance_Å": 6.49, "neighbours": 6, "spins": "67% opposed", "J_meV": -0.04}, {"pair": "Ru–Ru", "distance_Å": 9.0, "neighbours": 6, "spins": "parallel", "J_meV": 0.0}]}, "ground_state": {"method": "r²SCAN", "program": "dft", "energy_above_hull_meV_per_atom": 27, "magnetic_order": "antiferromagnetic"}, "notes_on_the_results": {"notes": ["All of one atom's couplings add up to: Ru +0.52 meV. In such a sum each counts as positive where it favours this order. In the model, parallel spins lie 1.0 meV per spin above this order, with the structure held.", "Cooled in UppASD, the model ends in a spiral or canted state, 0.07 meV per spin below this order. That gain is 22.4% of the cooled state's energy. In that state the Ru–Ru pairs at 6.24 Å that are parallel in this order have a mean cosine of −0.50, and the Ru–Ru pairs at 6.24 Å that are opposed in this order have a mean cosine of −0.50.", "In a classical Monte Carlo (UppASD) the cooled state orders at 0.88 K, against 2.6 K in mean field. Since that state isn't the collinear order that was calculated, neither of its temperatures is given as a value. Many other orders have almost the same energy, and the order in which the simulated sample began may only be frozen in, so the Monte Carlo's figure is an upper bound.", "The remaining notes are on the crystal's structure and ground state.", "Without a U, the gap in r²SCAN of a compound with moments on an open d shell can be several times too narrow.", "The ground state leaves out spin–orbit coupling, which is strong on Ru, and can change or remove the moments, and with them the order and any gap."]}, "run_times": {"this_property": ["r²SCAN single point, 6 runs (32 atoms, spin-polarised): from 10 s (64 k-points) to 30 s (60 k-points) on 16 vCPUs, summing to 2.0 min.", "UppASD, classical Heisenberg Monte Carlo temperature scan with the model's ground state (2 spins and 18 couplings per cell, supercells of some thousands of spins): 42 s on 16 vCPUs (AMD EPYC).", "Together these used 44 vCPU-minutes."]}}